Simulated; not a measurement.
{"formula": "NbNiIrAl", "space_group": "I-4m2", "property": "plasma frequency and Fermi velocity", "method": {"name": "r²SCAN", "program": "The DFT code and BoltzTraP2 26.3.1", "known_error": "In our tests on 28 metals, its plasma frequencies missed the measured ones by 13% in the median and were mostly too high, most of all in the magnets Fe and FeSn, at 1.7 and 2.6 times the measured."}, "notes": ["BoltzTraP2 interpolated the bands from 301 irreducible k-points. The sums over the Fermi surface are at 300 K, without spin–orbit coupling. The plasma frequency is Drude's, unscreened. All electrons are taken to have one mean free path λ, which isn't calculated. Correlations that make electrons heavier are left out.", "These are the figures of the magnetic order that is given, and can change much with that order.", "The remaining notes are on the crystal's structure and ground state.", "r²SCAN can give a metal moments that are too large, or that the real one lacks, and can choose the wrong order."], "caution": "Some of these results are doubtful; see the notes after them.", "structure": {"cell": {"a": 4.077, "c": 6.885}, "sites": [["Nb", "2a", 0, 0, 0], ["Ni", "2c", 0, 0.5, 0.25], ["Ir", "2d", 0, 0.5, 0.75], ["Al", "2b", 0, 0, 0.5]], "relaxed_in": "r²SCAN", "starting_structure": "a calculated one from the Alexandria database"}, "values": {"plasma_frequency_eV": 1.42, "rms_fermi_velocity_1e5_m_per_s": 2.89, "resistivity_times_mean_free_path_1e-16_ohm_m2": 79.1, "lowest_plasma_frequency_eV": 1.18, "highest_plasma_frequency_eV": 1.81, "resistivity_times_mean_free_path_along_best_axis_1e-16_ohm_m2": 45.4, "resistivity_times_mean_free_path_along_worst_axis_1e-16_ohm_m2": 126, "spin_polarisation_of_current_percent": -1}, "ground_state": {"method": "r²SCAN", "program": "dft", "energy_above_hull_meV_per_atom": 56, "magnetic_order": "ferromagnetic"}, "notes_on_the_results": {"notes": ["The plasma frequency is 1.18 eV in the ab plane and 1.81 along c, with a root mean square of 1.42.", "The resistivity times λ is 126 × 10⁻¹⁶ Ω m² in the ab plane and 45.4 along c, with a harmonic mean of 79.1.", "The mean plasma frequency is 1.00 eV for the majority spin and 1.01 eV for the minority spin, which add in squares. In these sums the two spins have 0.04 and 0.09 states per eV and atom, with root-mean-square velocities of 3.74 and 2.44 × 10⁵ m/s. With one relaxation time, the current's spin polarisation is 1%, in favour of the minority spin.", "In this method it has few carriers, whose number rests on a slight overlap of the bands, so these figures are only rough."]}, "run_times": {"this_property": ["r²SCAN single point with band energies, 3 runs (4 atoms, 3,888 k-points, spin-polarised): from 12 s (bands at 320 k-points) to 13 s (bands at 301 k-points) on 16 vCPUs (AMD EPYC), summing to 38 s.", "BoltzTraP2, band interpolation and Boltzmann transport, 2 runs (4 atoms, 7 bands): 8 s (163 irreducible k-points) and 9 s (301 irreducible k-points) on 4 vCPUs (AMD EPYC).", "Together these used 11 vCPU-minutes."]}}